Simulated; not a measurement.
{"formula": "Sc4RhSb", "space_group": "P2_1/m", "property": "relaxed structure and formation energy", "method": {"name": "r²SCAN", "program": "dft", "known_error": "On alloys and other crystals with few anions or none in our tests, it missed measured formation enthalpies by 0.05 eV per atom and volumes by 1.5% on average. Its competing phases and elements may have used any of our builds. Put on one zero, their energies agreed within 0.13 meV per atom in nine of ten, but about one magnetic run in fifty ended in another state."}, "notes": ["A learned potential took the relaxation's first steps, and DFT finished it. No distortion of lower symmetry was looked for, except any that an order of spins or orbitals brings, so the crystal may be unstable against one.", "The values with spin–orbit coupling rest on a further run, with no atom moved and the spins started along c. All the others leave it out.", "The hull is built from a list of measured and predicted phases of these elements, in the same method. Most of those were relaxed by a learned potential and then loosely by DFT, which in a few left the potential's cell as it was.", "In our tests the cohesive energies of 22 transition metals missed by 0.4 eV per atom on average, and a compound carries its elements' errors in proportion.", "The states at the Fermi level are averaged over about 0.1 eV.", "A label such as Sc1 counts that element's sites, in the structure's order.", "The formation energy is relative to hcp Sc (ferromagnetic in r²SCAN, unlike the real metal; the moments lower that metal by about 40 meV per Sc atom), fcc Rh and rhombohedral Sb.", "Our list of phases has no other structure of this formula, so none was compared.", "r²SCAN can give a metal moments that are too large, or that the real one lacks, and can choose the wrong order."], "caution": "Some of these results are doubtful; see the notes after them.", "values": {"formation_energy_eV_per_atom": -0.724, "energy_above_hull_meV_per_atom": 94, "cohesive_energy_eV_per_atom": 4.74, "band_gap_eV": 0.0, "states_at_fermi_level_per_eV_per_atom": 0.73, "unenhanced_sommerfeld_coefficient_mJ_per_K2_per_mol_of_atoms": 1.71, "density_g_per_cm3": 5.23, "volume_Å3_per_atom": 21.41, "magnetic_order": "ferromagnetic", "kind_of_order_is_decided_in_this_method": false, "net_moment_μB_per_formula_unit": 1.84, "formation_energy_with_spin_orbit_eV_per_atom": -0.722, "band_gap_with_spin_orbit_eV": 0.0, "states_at_fermi_level_with_spin_orbit_per_eV_per_atom": 0.72, "dimensions_of_bonding": 3, "is_polar": false, "nearest_neighbours_Å": {"Sc–Rh": 2.66, "Sc–Sb": 2.95}, "neighbours": {"Sc1": "4 Rh (1 at 2.67, 1 at 2.78 and 2 at 3.34 Å), 1 Sb at 2.95 Å and 9 Sc at 3.24 to 3.50 Å", "Sc2": "1 Rh at 2.96 Å, 4 Sb (2 at 3.10, 1 at 3.14 and 1 at 3.23 Å) and 7 Sc at 3.18 to 3.45 Å", "Sc3": "2 Rh at 2.66 and 2.69 Å, 8 Sc at 2.95 to 3.50 Å and 3 Sb (1 at 3.03, 1 at 3.26 and 1 at 3.37 Å)", "Rh": "9 Sc (7 at 2.66 to 2.96 and 2 at 3.34 Å)", "Sb": "11 Sc at 2.95 to 3.37 Å"}, "shortest_distances_of_other_pairs_Å": {"Rh–Rh": 3.37}, "lowest_mixture_of_other_formulas": [{"formula": "Sc2Sb", "space_group": "P4/nmm", "share_of_atoms": 0.5, "formation_energy_eV_per_atom": -0.899, "structure_is_from": "the Materials Project"}, {"formula": "Sc11Rh4", "space_group": "Fm-3m", "share_of_atoms": 0.357, "formation_energy_eV_per_atom": -0.601, "structure_is_by_analogy": true}, {"formula": "ScRh", "space_group": "Pm-3m", "share_of_atoms": 0.143, "formation_energy_eV_per_atom": -1.075, "structure_is_from": "the Materials Project"}], "energy_above_that_mixture_meV_per_atom": 94}, "structure": {"cell": {"a": 5.3, "b": 6.1, "c": 8.081, "beta": 100.39}, "sites": [["Sc", "2e", 0.1308, 0.25, 0.0502], ["Sc", "2e", 0.7999, 0.25, 0.6445], ["Sc", "4f", 0.3307, 0.508, 0.7474], ["Rh", "2e", 0.6204, 0.25, 0.9706], ["Sb", "2e", 0.2288, 0.25, 0.4218]], "relaxed_in": "r²SCAN", "before_relaxation": {"source": "a calculated one from the Alexandria database", "space_group": "P2_1/m", "cell": {"a": 5.202, "b": 6.139, "c": 8.114, "beta": 99.54}, "sites": [["Sc", "2e", 0.1432, 0.25, 0.0535], ["Sc", "2e", 0.784, 0.25, 0.6483], ["Sc", "4f", 0.3165, 0.511, 0.7447], ["Rh", "2e", 0.6373, 0.25, 0.9596], ["Sb", "2e", 0.2244, 0.25, 0.4221]]}}, "notes_on_the_results": {"notes": ["The magnetic order is undecided, since the lowest states are too close to rank with confidence."]}, "run_times": {"relaxation_and_ground_state": ["The learned potential PET-MAD, first guess at the structure, which DFT may not use (12 atoms): 10 s on 4 vCPUs (AMD EPYC).", "r²SCAN single point (12 atoms, 40 k-points, spin-polarised): 49 s on 4 vCPUs (Intel Xeon).", "r²SCAN single point, 37 runs: from 12 s (12 atoms, 200 k-points, spin-polarised, light settings) to 4.3 min (24 atoms, 100 k-points, spin-polarised, light settings) on 16 vCPUs, summing to 35 min.", "r²SCAN relaxation, 2 runs (spin-polarised): 52 s (24 atoms, 72 k-points, 7 steps) and 86 s (12 atoms, 144 k-points, 6 steps) on 16 vCPUs.", "r²SCAN single point with band energies (12 atoms, 336 k-points, bands at 263 k-points, spin-polarised): 2.4 min on 16 vCPUs (Intel Xeon).", "r²SCAN single point with density of states (12 atoms, 72 k-points, 576-point k-mesh for the density of states, spin-polarised): 17 s on 16 vCPUs (AMD EPYC).", "r²SCAN+SOC single point with density of states (12 atoms, 72 k-points, 576-point k-mesh for the density of states): 98 s on 16 vCPUs (AMD EPYC).", "Together these used 11 vCPU-hours."]}}